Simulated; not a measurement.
{"formula": "W2Cr3Ge", "space_group": "R-3m", "property": "relaxed structure and formation energy", "method": {"name": "r²SCAN", "program": "dft", "known_error": "On magnetic metals in our tests, it missed measured formation enthalpies by 0.08 eV per atom and volumes by 2% on average. Its competing phases and elements may have used any of our builds. Put on one zero, their energies agreed within 0.13 meV per atom in nine of ten, but about one magnetic run in fifty ended in another state."}, "notes": ["A learned potential took the relaxation's first steps, and DFT finished it. No distortion of lower symmetry was looked for, except any that an order of spins or orbitals brings, so the crystal may be unstable against one.", "The values with spin–orbit coupling rest on a further run, with no atom moved and the spins started along c. All the others leave it out.", "The hull is built from a list of measured and predicted phases of these elements, in the same method. Most of those were relaxed by a learned potential and then loosely by DFT, which in a few left the potential's cell as it was.", "In our tests the cohesive energies of 22 transition metals missed by 0.4 eV per atom on average, and a compound carries its elements' errors in proportion.", "The states at the Fermi level are averaged over about 0.1 eV.", "The formation energy is relative to bcc W, antiferromagnetic bcc Cr and diamond Ge.", "Our list of phases has no other structure of this formula, so none was compared.", "r²SCAN puts the magnetic metals Cr, Fe and Co too low in energy beside many of their compounds, so one that has been made can seem unstable, most of all where that element is among its competing phases. In our tests, the formation energies of CoSb, Co₂P, Zr₂Co, HfCo₂, FeGe, FeSi and Cr₃Si lay about 0.1 to 0.2 eV per atom above measured ones, but those of Pt's alloys with Cr or Fe (CrPt₃, FePt, FePt₃ and Fe₃Pt) lay about as far below."], "caution": "Some of these results are doubtful; see the notes after them.", "values": {"formation_energy_eV_per_atom": 0.147, "energy_above_hull_meV_per_atom": 152, "cohesive_energy_eV_per_atom": 4.9, "band_gap_eV": 0.0, "states_at_fermi_level_per_eV_per_atom": 0.79, "unenhanced_sommerfeld_coefficient_mJ_per_K2_per_mol_of_atoms": 1.87, "density_g_per_cm3": 12.47, "volume_Å3_per_atom": 13.23, "magnetic_order": "ferrimagnetic", "kind_of_order_is_decided_in_this_method": false, "net_moment_μB_per_formula_unit": 0.14, "formation_energy_with_spin_orbit_eV_per_atom": 0.154, "band_gap_with_spin_orbit_eV": 0.0, "states_at_fermi_level_with_spin_orbit_per_eV_per_atom": 0.78, "dimensions_of_bonding": 3, "is_polar": false, "nearest_neighbours_Å": {"Cr–Cr": 2.38, "Cr–Ge": 2.45, "W–Ge": 2.8}, "neighbours": {"W": "3 Ge at 2.80 Å, 9 Cr (6 at 2.80 and 3 at 2.91 Å) and 4 W (3 at 2.95 and 1 at 2.97 Å)", "Cr": "4 Cr at 2.38 Å, 2 Ge at 2.45 Å and 6 W (4 at 2.80 and 2 at 2.91 Å) [icosahedron]", "Ge": "6 Cr at 2.45 Å and 6 W at 2.80 Å [icosahedron]"}, "lowest_mixture_of_other_formulas": [{"formula": "Cr5Ge3", "space_group": "I4/mcm", "share_of_atoms": 0.444, "formation_energy_eV_per_atom": -0.012, "structure_is_from": "the Materials Project"}, {"formula": "W", "share_of_atoms": 0.333}, {"formula": "Cr", "share_of_atoms": 0.222}], "energy_above_that_mixture_meV_per_atom": 152}, "structure": {"cell": {"a": 4.755, "c": 12.158}, "sites": [["W", "6c", 0, 0, 0.3778], ["Cr", "9d", 0.5, 0, 0.5], ["Ge", "3a", 0, 0, 0]], "relaxed_in": "r²SCAN", "before_relaxation": {"source": "a calculated one from the Alexandria database", "space_group": "R-3m", "cell": {"a": 4.787, "c": 12.187}, "sites": [["W", "6c", 0, 0, 0.378], ["Cr", "9d", 0.5, 0, 0.5], ["Ge", "3a", 0, 0, 0]]}}, "notes_on_the_results": {"notes": ["Another order lies about as low in the rougher runs, and the net moment is small, so the kind of order isn't decided.", "DFT often gives a metal weak moments that the real one lacks, so this one's may not be real."]}, "run_times": {"relaxation_and_ground_state": ["The learned potential PET-OMat, first guess at the structure, which DFT may not use (6 atoms): 14 s on 4 vCPUs (AMD EPYC).", "r²SCAN single point, 14 runs: from 8 s (6 atoms, 8×8×8 k-mesh, light settings) to 80 s (12 atoms, 196 k-points, spin-polarised, light settings) on 4 vCPUs (Intel Xeon), summing to 5.8 min.", "r²SCAN single point, 9 runs (spin-polarised): from 10 s (6 atoms, 1,188 k-points) to 3.9 min (12 atoms, 800 k-points) on 16 vCPUs, summing to 9.0 min.", "r²SCAN relaxation, 2 runs (6 atoms, 8×8×8 k-mesh): 13 s (4 steps) and 27 s (5 steps) on 4 vCPUs (Intel Xeon).", "r²SCAN relaxation, 6 runs: from 6 s (6 atoms, 1,600 k-points, 4 steps) to 2.4 min (12 atoms, 800 k-points, spin-polarised, 5 steps) on 16 vCPUs, summing to 7.5 min.", "r²SCAN single point, 2 runs (12 atoms, 216 k-points, spin-polarised, light settings): 86 s to 2.8 min each on 16 vCPUs (Intel Xeon).", "r²SCAN single point (6 atoms, 5×5×5 k-mesh, spin-polarised): 47 s on 4 vCPUs (Intel Xeon).", "r²SCAN relaxation, 2 runs (12 atoms, 240 k-points, spin-polarised): 1.8 min (5 steps) and 3.5 min (7 steps) on 16 vCPUs (Intel Xeon).", "r²SCAN single point with band energies (12 atoms, 576 k-points, bands at 392 k-points, spin-polarised): 83 s on 16 vCPUs (Intel Xeon).", "r²SCAN single point with density of states (12 atoms, 108 k-points, 864-point k-mesh for the density of states, spin-polarised): 37 s on 16 vCPUs (Intel Xeon).", "r²SCAN+SOC single point with density of states (12 atoms, 108 k-points, 864-point k-mesh for the density of states): 2.0 min on 16 vCPUs (Intel Xeon).", "Together these used 8.5 vCPU-hours."]}}